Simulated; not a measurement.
{"material": "amorphous SiO₂/largely crystalline HfO₂ with an oxide layer of 75% Lu and 25% Nb", "family": "dipole layers between amorphous silica and largely crystalline hafnia", "design": {"dopant": "Lu", "codopant": "Nb", "share": 25}, "added_cations_1e14_per_cm2": {"Lu": 5.44, "Nb": 1.81}, "method": "Learned potentials made this structure. NEP89 quenched the two films, and PET-MAD relaxed them, and then, with every mass set to 25 u, melted the middle of the stack at 5000 K, held it at 3200 K for 4.5 ps, cooled it to 1400 K in 9 ps and then to 100 K, and relaxed it. r²SCAN at 500 eV (PAW, Γ point, dipole correction) then relaxed it for up to 12 steps, towards 0.12 eV/Å. Atoms tagged 0 stayed where the potentials put them, and those tagged 2 moved as one body. The undoped stacks' and crystalline oxides' values were calculated beforehand in the DFT code, with the same PAW files. A threshold shift is the vacuum step of a blank, which is the same stack with a layer of HfO₂, less this stack's.", "check_against_measurements": "This method missed its check: for six elements, differences between mean shifts were 0.32 V off, where 0.25 was allowed and predicting no change gives 0.44. That supports a large change's direction, and not its size. The other quantities are unchecked. No measured shift was compared for Lu. No measured shift was compared for Nb.", "limits": "There is no silicon channel, gate metal or fixed charge, and the layer was put at the interface by hand. The potentials have no explicit long-range electrostatics. PET-MAD's energies favour large dipoles more than r²SCAN's do, so it probably exaggerates differences between layers. The slab's free faces can set its gap. The melt's height is fixed by an assumed volume for each oxide, which the added thickness mostly repeats.", "note": "This is one small glass. Its step scatters from glass to glass by 0.6 to 1.2 V, depending on the layer, so only the mean of many is a prediction. A state's shares are as the DFT code divides it among the atoms, and another division would give other shares.", "zero_of_the_shifts": "The blank only adds HfO₂ to HfO₂, which should shift nothing, yet its vacuum step lies 0.26 ± 0.05 V from that of the stack with no layer, for an unknown cause. So the zero of these shifts is unsure by about that much, and those from the blank were mostly more negative than the measured ones. This layer's mean shift is negative from the blank and positive from the stack with no layer, so the calculation doesn't show which way it moves a threshold.", "threshold_shift_of_all_cells_V": {"mean": -0.088, "standard_error": 0.078, "cells": 126, "mean_from_the_stack_with_no_layer": 0.186}, "r2SCAN": {"vacuum_step_hafnia_less_silica_eV": -0.881, "slab_gap_eV": 3.141, "highest_filled_state_shares": {"O": 0.85, "Si": 0.01, "Hf": 0.01, "Lu": 0.13, "Nb": 0.0}, "lowest_empty_state_shares": {"O": 0.33, "Si": 0.0, "Hf": 0.06, "Lu": 0.0, "Nb": 0.6}, "threshold_shift_V": -0.663, "largest_force_left_eV_per_angstrom": 0.084, "dopants": {"Lu": {"effective_coordination_number": 5.32, "oxygen_bond_angstrom": 2.195, "share_of_its_oxygens_on_Si": 0.33, "share_of_its_oxygens_on_Hf": 0.67}, "Nb": {"effective_coordination_number": 5.17, "oxygen_bond_angstrom": 1.953, "share_of_its_oxygens_on_Si": 0.09, "share_of_its_oxygens_on_Hf": 0.82}}, "Si_O_Si_bridges": 43, "oxygens_on_one_Si": 10, "O_O_bonds": 0}, "structure_from_the_learned_potentials": {"cell_angstrom": [10.5, 10.5, 29.0], "elements": "O Si Si Si O O O Si O O O O O O O Si O O Si Si O O Si O O Si O O Si O Si O Si O Si O O O Si O O O O O Si Si O O O Si O O O O Si O O Si O O O O O Si O Si O Si Si Si O O O O O Hf O Hf O O Hf Hf Hf Hf Hf O O O Hf O O O O Hf O Hf O O O O O O O O O O O O O Hf O Hf Hf O Hf Hf O O O O Hf Hf O O O Hf O O Hf O Hf Hf Hf O O O Hf O O O O Hf O O O O Lu Nb Lu O Lu O O O O O O O O O Lu O O Lu Lu Nb", "tags": "1110101001101010110001001000111010000111111011110110101010000101001110101111211111112121212222212212122212221221222111112111222111222211221221211111111111111111111111", "positions_angstrom": [[10.056, 6.878, 11.001], [6.778, 10.197, 10.031], [9.661, 7.862, 12.226], [6.634, 8.382, 7.376], [3.779, 1.471, 11.053], [3.826, 2.789, 8.691], [6.202, 9.541, 11.408], [9.465, 2.589, 8.144], [0.504, 2.255, 7.68], [7.293, 9.83, 13.947], [1.515, 5.866, 9.639], [0.215, 10.23, 7.638], [6.135, 5.604, 11.382], [9.564, 5.928, 5.957], [4.04, 0.355, 13.598], [0.152, 10.073, 6.002], [0.42, 3.768, 13.564], [7.935, 2.29, 12.238], [8.408, 1.641, 5.708], [4.251, 2.934, 7.152], [5.741, 6.997, 7.378], [2.365, 9.96, 11.848], [5.97, 5.375, 7.299], [7.142, 5.053, 6.236], [4.676, 3.086, 16.293], [5.689, 0.572, 5.97], [8.088, 7.968, 6.833], [10.138, 7.206, 8.267], [8.899, 1.744, 11.066], [10.062, 7.209, 13.79], [5.544, 4.816, 10.14], [8.391, 1.663, 7.342], [4.729, 2.058, 9.912], [6.766, 9.087, 8.819], [2.854, 0.858, 6.015], [1.548, 0.157, 5.343], [4.211, 0.313, 5.3], [1.094, 0.556, 9.859], [0.473, 7.086, 9.645], [5.615, 3.229, 10.645], [3.956, 5.088, 9.901], [8.249, 0.33, 10.465], [1.815, 3.908, 11.306], [4.683, 4.481, 6.852], [1.129, 9.726, 10.849], [2.563, 5.274, 10.736], [6.766, 2.89, 14.592], [9.163, 2.588, 9.716], [3.076, 2.492, 6.09], [0.072, 3.621, 15.173], [10.41, 9.285, 11.901], [6.43, 4.784, 8.735], [1.302, 8.468, 9.861], [9.149, 4.119, 7.748], [6.77, 8.826, 12.762], [2.651, 0.53, 7.625], [2.973, 6.308, 11.912], [9.586, 7.378, 6.734], [9.504, 0.503, 5.309], [8.792, 3.213, 5.309], [6.974, 1.133, 5.119], [5.764, 0.871, 9.53], [6.045, 9.573, 6.464], [3.129, 0.802, 12.36], [5.433, 1.809, 7.006], [8.686, 4.574, 6.254], [10.011, 5.159, 15.478], [8.968, 6.252, 14.884], [1.035, 2.91, 12.352], [1.196, 0.878, 8.259], [8.411, 7.236, 16.058], [10.424, 8.464, 5.837], [8.198, 7.896, 20.154], [4.922, 5.222, 19.664], [2.853, 5.374, 18.14], [4.188, 6.495, 13.48], [10.119, 1.343, 22.066], [3.228, 9.328, 19.756], [4.89, 10.426, 19.162], [10.201, 5.563, 18.301], [4.702, 1.488, 17.507], [10.238, 9.527, 19.63], [8.406, 6.633, 18.503], [6.567, 9.222, 19.77], [6.619, 5.122, 23.454], [10.158, 7.969, 18.431], [4.87, 9.074, 23.819], [4.918, 7.981, 20.233], [4.87, 7.706, 22.349], [2.861, 0.668, 16.792], [3.114, 3.872, 21.869], [6.619, 6.59, 22.06], [10.122, 3.872, 21.872], [10.118, 5.121, 23.457], [3.117, 1.343, 22.063], [8.466, 1.437, 18.18], [4.866, 3.825, 23.819], [1.371, 9.071, 23.82], [7.777, 5.477, 14.155], [10.118, 6.591, 22.064], [6.578, 2.424, 18.151], [1.371, 3.824, 23.831], [1.368, 1.014, 23.881], [8.369, 1.017, 23.88], [4.9, 2.816, 20.304], [8.365, 6.269, 23.878], [6.626, 3.87, 21.871], [4.87, 1.015, 23.873], [3.23, 2.61, 18.36], [4.869, 2.456, 22.348], [6.626, 9.119, 21.866], [10.074, 4.047, 19.766], [1.368, 7.706, 22.346], [1.368, 6.268, 23.878], [8.369, 7.708, 22.346], [3.394, 10.003, 15.252], [5.04, 4.822, 13.979], [5.697, 7.858, 13.453], [8.354, 2.674, 20.177], [1.402, 8.001, 20.21], [10.119, 10.368, 23.452], [3.171, 3.981, 19.79], [1.316, 2.808, 20.137], [4.787, 6.022, 16.399], [3.12, 6.592, 22.064], [6.621, 10.371, 23.45], [10.121, 9.12, 21.865], [8.175, 10.448, 19.572], [6.621, 3.903, 19.678], [7.822, 0.422, 16.508], [1.368, 2.459, 22.355], [8.371, 2.46, 22.353], [3.118, 10.367, 23.45], [8.374, 3.826, 23.83], [9.91, 2.857, 18.154], [6.557, 8.028, 18.062], [3.118, 5.12, 23.455], [6.622, 1.342, 22.061], [5.142, 10.205, 16.264], [4.87, 6.268, 23.881], [8.372, 9.074, 23.822], [4.819, 6.64, 18.267], [3.118, 9.119, 21.864], [3.13, 7.909, 18.33], [6.881, 5.291, 17.922], [2.128, 1.902, 12.989], [3.108, 4.517, 16.13], [1.305, 6.671, 18.729], [6.968, 9.093, 16.011], [1.395, 9.322, 15.058], [6.763, 4.091, 12.816], [1.298, 6.979, 16.664], [2.423, 5.817, 14.486], [10.383, 1.87, 11.789], [10.15, 0.269, 18.068], [8.082, 7.977, 12.296], [1.38, 5.365, 20.098], [1.623, 10.483, 19.58], [3.409, 8.006, 14.756], [8.322, 5.214, 19.961], [1.293, 1.671, 17.998], [1.357, 3.332, 16.118], [9.534, 2.431, 15.371], [6.274, 4.469, 15.899], [8.036, 1.378, 14.432], [1.469, 7.461, 14.975]]}, "structure_after_r2SCAN": {"cell_angstrom": [10.5, 10.5, 29.0], "elements": "O Si Si Si O O O Si O O O O O O O Si O O Si Si O O Si O O Si O O Si O Si O Si O Si O O O Si O O O O O Si Si O O O Si O O O O Si O O Si O O O O O Si O Si O Si Si Si O O O O O Hf O Hf O O Hf Hf Hf Hf Hf O O O Hf O O O O Hf O Hf O O O O O O O O O O O O O Hf O Hf Hf O Hf Hf O O O O Hf Hf O O O Hf O O Hf O Hf Hf Hf O O O Hf O O O O Hf O O O O Lu Nb Lu O Lu O O O O O O O O O Lu O O Lu Lu Nb", "tags": "1110101001101010110001001000111010000111111011110110101010000101001110101111211111112121212222212212122212221221222111112111222111222211221221211111111111111111111111", "positions_angstrom": [[10.128, 6.826, 10.925], [6.805, 10.236, 9.976], [9.628, 7.858, 12.058], [6.634, 8.382, 7.376], [3.818, 1.393, 10.935], [3.826, 2.789, 8.691], [6.143, 9.616, 11.324], [9.465, 2.589, 8.144], [0.504, 2.255, 7.68], [7.459, 9.834, 13.701], [1.518, 5.828, 9.452], [0.215, 10.23, 7.638], [5.936, 5.735, 11.344], [9.564, 5.928, 5.957], [4.089, 0.422, 13.487], [0.152, 10.073, 6.002], [0.451, 3.858, 13.336], [7.879, 2.248, 12.097], [8.408, 1.641, 5.708], [4.251, 2.934, 7.152], [5.741, 6.997, 7.378], [2.393, 9.932, 11.797], [5.97, 5.375, 7.299], [7.142, 5.053, 6.236], [4.62, 3.123, 15.907], [5.689, 0.572, 5.97], [8.088, 7.968, 6.833], [10.138, 7.206, 8.267], [8.907, 1.704, 11.0], [9.985, 7.23, 13.606], [5.473, 4.884, 10.084], [8.391, 1.663, 7.342], [4.771, 2.082, 9.876], [6.766, 9.087, 8.819], [2.854, 0.858, 6.015], [1.548, 0.157, 5.343], [4.211, 0.313, 5.3], [1.109, 0.55, 9.847], [0.53, 7.073, 9.58], [5.551, 3.311, 10.649], [3.928, 5.108, 9.69], [8.314, 0.277, 10.39], [1.84, 3.869, 11.102], [4.683, 4.481, 6.852], [1.166, 9.697, 10.791], [2.556, 5.259, 10.559], [6.876, 2.968, 14.439], [9.144, 2.607, 9.696], [3.076, 2.492, 6.09], [0.068, 3.661, 14.929], [10.415, 9.266, 11.788], [6.43, 4.784, 8.735], [1.376, 8.443, 9.803], [9.149, 4.119, 7.748], [6.809, 8.842, 12.591], [2.651, 0.53, 7.625], [2.97, 6.321, 11.699], [9.586, 7.378, 6.734], [9.504, 0.503, 5.309], [8.792, 3.213, 5.309], [6.974, 1.133, 5.119], [5.893, 0.987, 9.475], [6.045, 9.573, 6.464], [3.15, 0.799, 12.258], [5.433, 1.809, 7.006], [8.686, 4.574, 6.254], [9.901, 5.132, 15.255], [8.919, 6.275, 14.674], [1.052, 2.915, 12.186], [1.196, 0.878, 8.259], [8.37, 7.256, 15.849], [10.424, 8.464, 5.837], [8.184, 8.117, 19.774], [4.858, 5.409, 19.334], [2.834, 5.578, 17.806], [4.26, 6.517, 13.235], [10.057, 1.536, 21.674], [3.148, 9.521, 19.358], [4.847, 10.623, 18.854], [10.143, 5.745, 17.945], [4.644, 1.62, 17.209], [10.148, 9.691, 19.267], [8.362, 6.811, 18.157], [6.504, 9.411, 19.404], [6.557, 5.315, 23.062], [10.129, 8.152, 18.042], [4.808, 9.267, 23.427], [4.837, 8.165, 19.836], [4.808, 7.899, 21.956], [2.81, 0.733, 16.584], [3.053, 4.065, 21.476], [6.557, 6.783, 21.668], [10.06, 4.064, 21.479], [10.056, 5.314, 23.065], [3.055, 1.536, 21.671], [8.4, 1.612, 17.855], [4.804, 4.018, 23.427], [1.31, 9.264, 23.428], [7.727, 5.561, 13.897], [10.056, 6.784, 21.672], [6.535, 2.67, 17.724], [1.309, 4.017, 23.439], [1.306, 1.206, 23.489], [8.307, 1.21, 23.488], [4.855, 2.982, 19.9], [8.303, 6.462, 23.486], [6.564, 4.062, 21.479], [4.808, 1.208, 23.481], [3.186, 2.822, 17.97], [4.807, 2.649, 21.955], [6.564, 9.312, 21.473], [10.015, 4.238, 19.384], [1.306, 7.898, 21.953], [1.306, 6.46, 23.486], [8.308, 7.901, 21.954], [3.345, 10.031, 15.075], [5.0, 4.816, 13.787], [5.785, 7.922, 13.414], [8.283, 2.853, 19.793], [1.369, 8.17, 19.823], [10.057, 10.561, 23.059], [3.117, 4.169, 19.413], [1.258, 2.984, 19.749], [4.778, 6.147, 16.075], [3.059, 6.784, 21.672], [6.559, 10.564, 23.058], [10.059, 9.313, 21.472], [8.095, 10.647, 19.248], [6.57, 4.104, 19.317], [7.72, 0.479, 16.259], [1.306, 2.651, 21.963], [8.309, 2.653, 21.96], [3.056, 10.56, 23.058], [8.312, 4.018, 23.437], [9.826, 3.05, 17.783], [6.507, 8.178, 17.728], [3.056, 5.313, 23.063], [6.56, 1.535, 21.668], [5.088, 10.245, 16.044], [4.809, 6.461, 23.489], [8.31, 9.267, 23.429], [4.742, 6.814, 17.931], [3.056, 9.312, 21.471], [3.067, 8.129, 17.894], [6.816, 5.464, 17.644], [2.144, 1.92, 12.836], [3.108, 4.608, 15.826], [1.246, 6.848, 18.354], [6.878, 9.129, 15.714], [1.362, 9.376, 14.766], [6.718, 4.076, 12.659], [1.229, 7.015, 16.295], [2.451, 5.878, 14.188], [10.375, 1.854, 11.724], [10.073, 0.452, 17.734], [8.051, 7.985, 11.968], [1.32, 5.54, 19.727], [1.531, 10.653, 19.258], [3.401, 8.072, 14.436], [8.285, 5.407, 19.628], [1.23, 1.85, 17.682], [1.356, 3.434, 15.874], [9.65, 2.371, 15.092], [6.255, 4.497, 15.721], [8.074, 1.38, 14.247], [1.476, 7.525, 14.625]]}, "run_times": ["melt and quench of 2 cells with the learned potential PET-MAD, 64 runs (166 atoms): 3,004 to 6,030 s each on 4 vCPUs (AMD EPYC).", "r²SCAN relaxation, 127 runs (166 atoms): 113 to 1,209 s each on 16 vCPUs (AMD EPYC, Intel Xeon).", "HSE06 single point, 4 runs (166 atoms): 428 to 587 s each on 16 vCPUs (AMD EPYC)."]}